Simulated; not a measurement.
{"formula": "LaPt2Ag2", "space_group": "I4/mmm", "property": "Bader charges", "method": {"name": "r²SCAN, with Bader's analysis of the density", "program": "our DFT code", "known_error": "In our tests on over 100 crystals, our DFT code's and VASP's mean charges of an element differed by 0.01 e in the median, and by about 0.3 e at most, in perchlorates, where our DFT code's match a calculation with all the electrons."}, "notes": ["A Bader charge is not an oxidation state: in a salt it's usually smaller, and in an alloy it also counts how the atoms share the space.", "Our own script averages the atoms' charges, and gives any maximum of the density on a bond between two like atoms of a non-metal or metalloid to those atoms.", "Electrons between the atoms, as in an electride, count as an atom's unless the density has a maximum there.", "The values leave out spin–orbit coupling."], "values": {"mean_charges_e": {"La": 1.72, "Pt": -0.89, "Ag": 0.03}, "mean_basin_volumes_Å3": {"La": 20.6, "Pt": 23.3, "Ag": 18.5}}, "structure": {"cell": {"a": 4.005, "c": 13}, "sites": [["La", "2a", 0, 0, 0], ["Pt", "4e", 0, 0, 0.3994], ["Ag", "4d", 0, 0.5, 0.25]], "relaxed_in": "r²SCAN", "starting_structure": "a calculated one from the Alexandria database"}, "ground_state": {"method": "r²SCAN", "program": "our DFT code", "energy_above_hull_meV_per_atom": 84, "magnetic_order": "none"}, "run_times": {"this_property": ["Our DFT code, r²SCAN single point with Bader charges (5 atoms, 864 k-points): 22 s on 4 vCPUs (Intel Xeon)."]}}